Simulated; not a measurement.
{"formula": "TaC", "space_group": "Fm-3m", "property": "dilute substitutional solute", "of": {"solute": "Mg", "on_the_site_of": "Ta"}, "method": {"name": "r²SCAN supercell, relaxed in a fixed cell and corrected for its strain", "program": "dft", "known_error": "In pure non-magnetic metals, plain r²SCAN missed 22 measured heats of solution by 0.13 eV on average and up to 0.5, 32 changes of volume by 0.6 Å³ and up to 3.8, with transition metals' the worst, and 18 bindings with a vacancy by 0.07 eV and up to 0.2, and all three heats at saturation were 0.3 to 0.7 eV too high; no compound was checked."}, "notes": ["One atom of Mg took the place of one of Ta in a supercell of 54 atoms that repeats every 9.5 Å, and the atoms were relaxed in the fixed cell.", "No site between the atoms was calculated. Each relaxation kept its starting symmetry, so a lower form with less would have been missed. Zero-point motion and the entropy of vibrations are left out.", "The values leave out spin–orbit coupling."], "structure": {"cell": {"a": 4.462}, "sites": [["Ta", "4a", 0, 0, 0], ["C", "4b", 0.5, 0.5, 0.5]], "relaxed_in": "r²SCAN", "starting_structure": "a measured one from the Crystallography Open Database"}, "values": {"replaces": "Ta", "heat_of_solution_from_its_element_eV": -0.29, "chemical_potential_of_the_replaced_atom_for_that_heat_from_its_element_eV": -1.38, "heat_of_solution_at_saturation_eV": -0.29, "change_of_volume_Å3_per_solute_atom": -0.2, "strongest_binding_with_a_neighbouring_vacancy_that_is_not_rare_at_that_chemical_potential_eV": -0.1, "that_vacancy_is_of": "C"}, "ground_state": {"method": "r²SCAN", "program": "dft", "energy_above_hull_meV_per_atom": 0, "magnetic_order": "none"}, "notes_on_the_results": {"notes": ["Its heat of solution on Ta is −0.29 eV, counted from hcp Mg (space group P6_3/mmc), so dissolving it gives off heat. That is for the growth of the host that favours the solute most, with a chemical potential, counted from the element at 0 K, of −1.38 eV for Ta, in equilibrium with elemental C. None of the compounds of Mg that were calculated would form first in that growth, so the heat at saturation is the same. With little or no cost even then, it may dissolve far beyond the dilute limit, or form a compound that isn't listed. The other elements' sites weren't calculated, and may be cheaper.", "Relaxing moves the nearest atoms: 6 C by 0.02 Å outwards on average. By the cell's stress and the host's bulk modulus, each atom of Mg would hardly change the crystal's volume, by −0.2 Å³. No moment was put on the solute.", "Its binding energy with a vacancy of C at 2.23 Å is −0.10 eV, so they repel. There the Mg, which is on Ta, moves 0.04 Å towards the empty site. With other neighbours it is −0.74 eV for Ta at 3.16 Å. Each is counted from the solute and the vacancy in cells of their own, with every cell corrected for its strain. A lone vacancy takes 0.65 eV on C and 1.86 eV on Ta, in the growth for which the heat of solution is given. A kind that takes over 0.3 eV more than the cheapest is rare, and its binding doesn't count."]}, "run_times": {"this_property": ["Choice of a supercell: 5 s on 16 vCPUs (Intel Xeon).", "r²SCAN single point, 3 runs (2 atoms, 18×18×18 k-mesh): 5 to 10 s each on 4 vCPUs (Intel Xeon), summing to 22 s.", "r²SCAN single point, 14 runs: from 12 s (54 atoms, 3×3×3 k-mesh, spin-polarised) to 85 s (53 atoms, 6×6×6 k-mesh) on 16 vCPUs, summing to 8.1 min.", "r²SCAN relaxation in a fixed cell, 10 runs (3×3×3 k-mesh): from 7 s (54 atoms, 5 steps) to 58 s (54 atoms, 8 steps) on 16 vCPUs, summing to 4.1 min.", "Together these used 3.3 vCPU-hours.", "Its runs, timed or not, include those on the perfect crystal, but not any shared ones behind its elements' energies and its competing phases."]}}